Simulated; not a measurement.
{"formula": "Cu2As2O7", "space_group": "C2/m", "property": "phonon spectrum", "method": {"name": "harmonic phonons by finite displacements in r²SCAN", "program": "Our DFT code for the forces and phonopy 4.13 for the dynamical matrices, with our own scripts for the force constants, their interpolation and the sums", "known_error": "In our tests of r²SCAN, 11 of 136 crystals with a measured structure had an imaginary mode, and in 7 crystals whose lowest mode was at 20i to 73i cm⁻¹, VASP's lay within 9 cm⁻¹ of it. Those tests had phonopy's usual interpolation, and not this one, which hasn't been tested against measurement. It's least sure for the softest sound waves, which it can make too stiff or too soft, above all in layers, chains or molecules."}, "notes": ["The force constants are from frozen waves at 6 distinct wavevectors, on a superlattice that is at least 9 Å across.", "The LO–TO splitting is from Born charges and ε∞ found by perturbation theory in our DFT code with PBEsol+U, on the crystal as relaxed in PBEsol+U, with a U of 7 eV on Cu, so the longitudinal modes and the highest frequency are less sure than the rest.", "The optical frequencies at Γ are without the shift of the longitudinal modes.", "The zone's boundary is listed only where a wave doubles the cell.", "A negative frequency is an imaginary one.", "Wavevectors q are in the reciprocal axes of the conventional cell. After ≡ comes the shortest equivalent one.", "The remaining notes are on the crystal's structure and ground state.", "A crystal with this formula and space group has been made, but this one began from another, predicted structure, and needn't have the same arrangement of atoms.", "r²SCAN can choose the wrong magnetic order, or give one to a crystal that really has none."], "caution": "Some of these results are doubtful; see the notes after them.", "structure": {"cell": {"a": 6.149, "b": 8.677, "c": 4.841, "beta": 96.23}, "sites": [["Cu", "4g", 0, 0.3104, 0], ["As", "4i", 0.2578, 0, 0.3953], ["O", "2c", 0, 0, 0.5], ["O", "4i", 0.4045, 0, 0.7176], ["O", "8j", 0.2495, 0.1679, 0.2126]], "relaxed_in": "r²SCAN", "starting_structure": "a calculated one from the Alexandria database"}, "values": {"has_imaginary_modes": true, "most_imaginary_frequency_cm-1": -101, "most_imaginary_at": "Γ", "highest_frequency_cm-1": 1032, "optical_frequencies_at_gamma_cm-1": [-101, 108, 129, 137, 155, 156, 184, 202, 216, 238, 245, 275, 291, 311, 316, 335, 349, 394, 413, 492, 511, 523, 543, 705, 732, 768, 770, 794, 811, 980], "highest_longitudinal_frequency_at_gamma_cm-1": 1032, "frequencies_at_zone_boundary_cm-1": {"q = (1, 0, 0) ≡ (0, 1, 0)": [-96, 24, 93, 97, 105, 116, 136, 171, 177, 187, 187, 208, 240, 247, 289, 295, 315, 328, 339, 349, 426, 452, 476, 490, 495, 556, 691, 752, 752, 764, 795, 854, 985], "q = (0, 0, 1/2)": [-88, -41, 89, 95, 105, 127, 132, 140, 170, 189, 204, 213, 219, 242, 256, 283, 301, 323, 365, 370, 416, 419, 476, 506, 516, 552, 722, 758, 761, 770, 791, 849, 989], "q = (1/2, 1/2, 1/2)": [-88, 32, 76, 107, 131, 147, 155, 156, 160, 185, 196, 221, 223, 242, 263, 289, 314, 332, 360, 393, 427, 440, 501, 502, 510, 519, 689, 750, 753, 784, 814, 817, 996], "q = (1/2, 1/2, 0)": [-86, 37, 69, 101, 111, 126, 147, 171, 181, 185, 192, 198, 221, 233, 306, 312, 316, 317, 335, 382, 415, 423, 495, 506, 536, 548, 716, 717, 772, 790, 804, 806, 1010], "q = (1, 0, 1/2) ≡ (0, 1, 1/2)": [-73, -30, 81, 105, 112, 123, 150, 173, 178, 190, 205, 215, 243, 250, 250, 292, 294, 327, 361, 388, 427, 432, 484, 492, 494, 549, 727, 732, 759, 767, 816, 841, 982]}, "dispersion_cm-1": {"(ζ, 0, 0)": {"ζ = 0": [0, 0, 0, 79, 108, 129, 145, 155, 156, 184, 202, 216, 245, 245, 291, 293, 311, 335, 349, 386, 394, 413, 511, 523, 543, 566, 724, 738, 768, 770, 794, 811, 1025], "ζ = 1/2*": [-81, -30, 84, 85, 111, 124, 155, 167, 181, 182, 198, 208, 218, 234, 308, 311, 317, 318, 336, 384, 410, 421, 496, 513, 522, 562, 714, 726, 762, 780, 799, 817, 1014], "ζ = 1": [-96, 24, 93, 97, 105, 116, 136, 171, 177, 187, 187, 208, 240, 247, 289, 295, 315, 328, 339, 349, 426, 452, 476, 490, 495, 556, 691, 752, 752, 764, 795, 854, 985]}, "(0, ζ, 0)": {"ζ = 0": [-101, 0, 0, 0, 123, 129, 137, 155, 156, 184, 207, 233, 238, 245, 275, 291, 311, 316, 335, 349, 413, 432, 492, 511, 523, 543, 705, 732, 768, 794, 811, 843, 980], "ζ = 1/2*": [-95, -27, 60, 78, 119, 128, 145, 149, 161, 189, 206, 216, 242, 252, 278, 301, 314, 314, 329, 349, 416, 444, 486, 501, 509, 551, 701, 735, 761, 783, 802, 848, 982], "ζ = 1": [-96, 24, 93, 97, 105, 116, 136, 171, 177, 187, 187, 208, 240, 247, 289, 295, 315, 328, 339, 349, 426, 452, 476, 490, 495, 556, 691, 752, 752, 764, 795, 854, 985]}, "(0, 0, ζ)": {"ζ = 0": [-101, 0, 0, 0, 108, 129, 152, 155, 156, 184, 202, 216, 245, 249, 289, 291, 311, 335, 346, 349, 394, 413, 495, 511, 523, 543, 707, 768, 770, 794, 811, 831, 990], "ζ = 1/4*": [-93, 26, 65, 77, 96, 123, 144, 154, 167, 179, 204, 215, 217, 249, 273, 307, 309, 311, 355, 362, 406, 416, 486, 508, 520, 548, 716, 753, 770, 793, 793, 842, 989], "ζ = 1/2": [-88, -41, 89, 95, 105, 127, 132, 140, 170, 189, 204, 213, 219, 242, 256, 283, 301, 323, 365, 370, 416, 419, 476, 506, 516, 552, 722, 758, 761, 770, 791, 849, 989]}}, "density_of_states": {"bin_width_cm-1": 100, "percent_of_modes": [8, 20, 15, 13, 10, 8, 1, 12, 5, 2, 1], "percent_imaginary": 3.6}, "mean_frequency_cm-1": null, "zero_point_energy_meV_per_atom": null, "vibrational_entropy_J_per_K_mol_atoms": null, "isochoric_heat_capacity_J_per_K_mol_atoms": null}, "ground_state": {"method": "r²SCAN", "program": "our DFT code", "energy_above_hull_meV_per_atom": 58, "magnetic_order": "antiferromagnetic"}, "notes_on_the_results": {"notes": ["For the interpolation, each force constant, apart from the dipoles' part, which is summed by Ewald's method, is shared among its pair's periodic images, with weights that fall as the seventh power of their distance, and the shares are then adjusted to meet Born and Huang's conditions of rotational invariance and zero stress. That leaves the modes at the superlattice's own wavevectors as they were calculated.", "There are imaginary modes at 6 of the 6 wavevectors that were calculated. The lowest calculated mode is 101i cm⁻¹ at Γ. It has 86% of its kinetic energy on O and 14% on As. O moves furthest. So the crystal would distort at 0 K, unless zero-point motion prevents it. Heat can make such a structure stable, which harmonic phonons can't show.", "The sums over the modes don't count as values, since they need every mode to be real. With every imaginary mode, which is 3.6% of all, taken as a real one of the same size, the sums over the zone give a mean frequency of 379 cm⁻¹, a zero-point energy of 70.4 meV per atom, and at 298 K an entropy of 21.2 and a heat capacity of 18.5 J/(K·mol of atoms). The lowest gap in the spectrum runs from 452 to 475 cm⁻¹.", "The forces are those of its calculated antiferromagnetic order at 0 K.", "The dispersion's lines are in the reciprocal axes of the conventional cell, and run from Γ up to the wave that doubles the primitive cell. A point with * is interpolated, which is least sure for the lowest branches, and can make a real mode imaginary, or an imaginary one real. At ζ = 0 the longitudinal modes have their shift for that direction. On a superlattice under 10 Å across, a low mode with * can be off by half or more, as one was in our test of HfVGe.", "The remaining notes are on the crystal's structure and ground state.", "Started from a learned potential's guess instead, DFT relaxes the crystal into another form, with space group C2/m and 12.35 Å³ per atom, which is 46 meV per atom lower.", "Another structure of this formula, a measured one (COD 4505377) in space group C2/c, lies 56 meV per atom below the crystal.", "Without a U, the gap in r²SCAN of a compound with moments on an open d shell can be several times too narrow."]}, "run_times": {"this_property": ["Our DFT code, r²SCAN single point, 90 runs (spin-polarised): from 21 s (11 atoms, 480 k-points) to 3.8 min (22 atoms, 240 k-points) on 16 vCPUs, summing to 1.9 h.", "Our DFT code, PBEsol+U single point, 5 runs (11 atoms, spin-polarised): from 10 s (36 k-points, light settings) to 69 s (288 k-points) on 4 vCPUs (Intel Xeon), summing to 2.0 min.", "Our DFT code, PBEsol+U search for the lowest filling of the orbitals, 2 runs (11 atoms, 3×3×3 k-mesh, spin-polarised, light settings): 12 to 31 s each on 4 vCPUs (Intel Xeon).", "Our DFT code, PBEsol+U relaxation (11 atoms, 72 k-points, spin-polarised, 7 steps): 44 s on 4 vCPUs (Intel Xeon).", "Our DFT code, PBEsol+U single point with band energies, 2 runs (11 atoms, 288 k-points, spin-polarised): 11 s (bands at 51 k-points) and 20 s (bands at 145 k-points) on 16 vCPUs.", "Our DFT code, PBEsol+U DFPT permittivity and Born charges with their ground state (11 atoms, 120 k-points, further k-points of its own for the field's response, spin-polarised): 67 s on 16 vCPUs (Intel Xeon).", "phonopy, phonon spectrum and thermal properties from given force constants (11 atoms): 4 s on 4 vCPUs (AMD EPYC).", "phonopy, phonon spectrum and thermal properties from given force constants (11 atoms): 32 s on 1 vCPU (Intel Xeon).", "phonopy, phonon density of states from given force constants (11 atoms): 11 s on 1 vCPU (Intel Xeon).", "phonopy, phonon dispersion from given force constants (11 atoms): 1 s on 1 vCPU (Intel Xeon).", "Together these used 32 vCPU-hours."]}}